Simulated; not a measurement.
{"formula": "BaMgF4", "space_group": "Cmc2_1", "property": "the elastic constants, and the bulk, shear and Young's moduli", "method": {"name": "small strains, starting from the crystal as relaxed in vdW-DF2", "program": "VASP 6.6.1", "run_in": "vdW-DF2", "as_run": ["VASP strained the relaxed crystal, in vdW-DF2."], "by_quantity": ["bulk modulus: vdW-DF2, Hill's mean"], "in_general": "The cell is strained slightly along each independent direction, its atoms are relaxed, and the elastic constants are read from the stresses, in the ground state's own method and magnetic order. The moduli are Hill's means for a dense polycrystal at 0 K. They say how a perfect crystal gives at first, and nothing of when it yields or breaks. Our DFT code, VASP or ABINIT gives the forces and stresses, and our own scripts fit the constants to them. Outside our DFT code they also relax the atoms, and they correct VASP's stress for its cutoff."}, "notes": ["VASP strained the relaxed crystal, in vdW-DF2."], "structure": {"cell": {"a": 4.204, "b": 14.821, "c": 5.95}, "sites": [["Ba", "4a", 0, 0.1491, 0], ["Mg", "4a", 0, 0.4152, 0.0366], ["F", "4a", 0, 0.0781, 0.5467], ["F", "4a", 0, 0.3044, 0.2311], ["F", "4a", 0, 0.335, 0.7726], ["F", "4a", 0, 0.4747, 0.3486]], "relaxed_in": "vdW-DF2", "starting_structure": "a measured one from the Crystallography Open Database"}, "values": {"bulk_modulus_in_GPa": 58, "shear_modulus_in_GPa": 30, "Young's_modulus_in_GPa": 77}, "notes_on_the_results": {"notes": ["Elastic constants in GPa (atoms relaxed under strains of about 1%, x along a and y in the plane of a and b): C₁₁ = 124, C₁₂ = 34.3, C₁₃ = 62.4, C₂₂ = 77.3, C₂₃ = 28.1, C₃₃ = 93.6, C₄₄ = 21.5, C₅₅ = 50.7, C₆₆ = 29.5.", "A polycrystal, by Hill's mean: bulk modulus 57.8 GPa, shear modulus 30.0 GPa, Young's modulus 76.7 GPa, Poisson's ratio 0.28."]}, "run_times": {"this_calculation": ["The learned potential PET-OMat, finite-difference Hessian to precondition DFT's relaxation, 7 runs (12 atoms): 12 to 16 s each on 4 vCPUs (AMD EPYC), summing to 91 s.", "VASP, vdW-DF2 relaxation in a fixed cell for the elastic constants, 7 runs (12 atoms, 135 k-points): from 1.9 min (2 steps) to 7.5 min (3 steps) on 16 vCPUs (AMD EPYC), summing to 39 min.", "Together these used 11 vCPU-hours."]}}